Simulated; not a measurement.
{"formula": "Sr2Pt5Zn5", "space_group": "Pmmm", "property": "relaxed structure and formation energy", "method": {"name": "r²SCAN", "program": "our DFT code", "known_error": "On alloys and other crystals with few anions or none in our tests, it missed measured formation enthalpies by 0.05 eV per atom and volumes by 1.5% on average. Its competing phases and elements may have used any of our builds. Put on one zero, their energies agreed within 0.13 meV per atom in nine of ten, but about one magnetic run in fifty ended in another state."}, "notes": ["A learned potential took the relaxation's first steps, and DFT finished it. No distortion of lower symmetry was looked for, except any that an order of spins or orbitals brings, so the crystal may be unstable against one.", "The values with spin–orbit coupling rest on a further run, with no atom moved. All the others leave it out. In our tests on six compounds, our DFT code and VASP differed by 0.01 eV per atom on average in the coupling's effect on the formation energy.", "The hull is built from a list of measured and predicted phases of these elements, in the same method. Most of those were relaxed by a learned potential and then loosely by DFT, which in a few left the potential's cell as it was.", "In our tests the cohesive energies of 22 transition metals missed by 0.4 eV per atom on average, and a compound carries its elements' errors in proportion.", "The states at the Fermi level are averaged over about 0.1 eV.", "A label such as Sr1 counts that element's sites, in the structure's order.", "The formation energy is relative to fcc Sr (ferromagnetic in r²SCAN, unlike the real metal; the moments lower that metal by about 8 meV per Sr atom), fcc Pt and hcp Zn.", "Our list of phases has no other structure of this formula, so none was compared."], "structure": {"cell": {"a": 4.16, "b": 5.455, "c": 9.687}, "sites": [["Sr", "1a", 0, 0, 0], ["Sr", "1g", 0, 0.5, 0.5], ["Pt", "1d", 0.5, 0, 0.5], ["Pt", "2q", 0, 0, 0.3168], ["Pt", "2r", 0, 0.5, 0.1673], ["Zn", "1f", 0.5, 0.5, 0], ["Zn", "4v", 0.5, 0.2493, 0.2528]], "relaxed_in": "r²SCAN", "before_relaxation": {"source": "a calculated one from the Alexandria database", "space_group": "Pmmm", "cell": {"a": 4.233, "b": 5.491, "c": 9.731}, "sites": [["Sr", "1a", 0, 0, 0], ["Sr", "1g", 0, 0.5, 0.5], ["Pt", "1d", 0.5, 0, 0.5], ["Pt", "2q", 0, 0, 0.3186], ["Pt", "2r", 0, 0.5, 0.1682], ["Zn", "1f", 0.5, 0.5, 0], ["Zn", "4v", 0.5, 0.2493, 0.2529]]}}, "values": {"formation_energy_eV_per_atom": -0.692, "energy_above_hull_meV_per_atom": 67, "cohesive_energy_eV_per_atom": 3.97, "band_gap_eV": 0.0, "states_at_fermi_level_per_eV_per_atom": 0.31, "unenhanced_sommerfeld_coefficient_mJ_per_K2_per_mol_of_atoms": 0.72, "density_g_per_cm3": 11.16, "volume_Å3_per_atom": 18.32, "magnetic_order": "none", "formation_energy_with_spin_orbit_eV_per_atom": -0.662, "band_gap_with_spin_orbit_eV": 0.0, "states_at_fermi_level_with_spin_orbit_per_eV_per_atom": 0.32, "dimensions_of_bonding": 3, "is_polar": false, "nearest_neighbours_Å": {"Pt–Zn": 2.56, "Pt–Pt": 2.73, "Sr–Pt": 3.07}, "neighbours": {"Sr1": "6 Pt (2 at 3.07 and 4 at 3.17 Å) and 12 Zn (4 at 3.43 and 8 at 3.49 Å)", "Sr2": "10 Pt (2 at 3.22, 4 at 3.25 and 4 at 3.43 Å), 8 Zn at 3.45 Å and 2 Sr at 4.16 Å", "Pt1": "4 Pt at 2.73 Å, 4 Zn at 2.75 Å and 4 Sr at 3.43 Å [distorted icosahedron]", "Pt2": "4 Zn at 2.56 Å, 4 Pt (2 at 2.73 and 2 at 3.09 Å) and 3 Sr (1 at 3.07 and 2 at 3.25 Å)", "Pt3": "6 Zn (4 at 2.62 and 2 at 2.64 Å), 3 Pt (2 at 3.09 and 1 at 3.24 Å) and 3 Sr (2 at 3.17 and 1 at 3.22 Å)", "Zn1": "4 Pt at 2.64 Å, 4 Zn at 2.81 Å and 4 Sr at 3.43 Å [icosahedron]", "Zn2": "5 Pt (2 at 2.56, 2 at 2.62 and 1 at 2.75 Å), 3 Zn (1 at 2.72, 1 at 2.74 and 1 at 2.81 Å) and 4 Sr (2 at 3.45 and 2 at 3.49 Å) [icosahedron]"}, "lowest_mixture_of_other_formulas": [{"formula": "SrPt3Zn2", "space_group": "P6/mmm", "share_of_atoms": 0.5, "formation_energy_eV_per_atom": -0.828, "structure_is_from": "Alexandria"}, {"formula": "SrPt2Zn3", "space_group": "P6/mmm", "share_of_atoms": 0.5, "formation_energy_eV_per_atom": -0.689, "structure_is_by_analogy": true}], "energy_above_that_mixture_meV_per_atom": 67}, "notes_on_the_results": {"notes": ["No lower state came from starting with parallel spins."]}, "run_times": {"relaxation_and_ground_state": ["The learned potential PET-MAD, first guess at the structure, which DFT may not use (12 atoms): 20 s on 4 vCPUs (AMD EPYC).", "Our DFT code, r²SCAN single point, 5 runs (12 atoms): from 14 s (48 k-points, spin-polarised) to 40 s (150 k-points, spin-polarised, light settings) on 4 vCPUs (Intel Xeon), summing to 2.6 min.", "Our DFT code, r²SCAN relaxation, 2 runs (12 atoms, 5 steps): 12 s (392 k-points) and 20 s (168 k-points) on 16 vCPUs.", "Our DFT code, r²SCAN single point with band energies (12 atoms, 210 k-points, bands at 197 k-points): 15 s on 16 vCPUs (Intel Xeon).", "Our DFT code, r²SCAN single point with density of states (12 atoms, 108 k-points, 864-point k-mesh for the density of states): 8 s on 16 vCPUs (AMD EPYC).", "Our DFT code, r²SCAN+SOC single point with density of states (12 atoms, 108 k-points, 864-point k-mesh for the density of states): 90 s on 16 vCPUs (Intel Xeon).", "Together these used 50 vCPU-minutes."]}}